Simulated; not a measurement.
{"formula": "LaTmO3", "space_group": "Pnma", "property": "surface energy and band edges", "of": {"face": "(0 0 1)", "termination": "2 O, with O at 0.43 Å beneath it as cut"}, "method": {"name": "r²SCAN on a slab, with HSE06 for the band edges that are marked so", "program": "our DFT code", "known_error": "In our tests on ten faces, ionisation energies were on average 0.4 eV off in HSE06 and 0.8 in r²SCAN, and up to 1.1 and 1.7 too low (MgO), and seven faces' affinities 0.3 and 0.4 eV off on average, and up to 0.9 and 1.2; the surface energy is untested."}, "notes": ["The band edges are the crystal's own, and leave out the face's states in the gap.", "The cut breaks 11.9 La–O (2.37 to 2.77 Å) and 7.9 Tm–O (2.20 Å) bonds per nm², for the two new faces together.", "The band edges leave out the 4f levels of Tm, which may really lie in the gap and set the ionisation energy or the affinity.", "The slab is bare and stoichiometric. A learned potential (PET-OMat) chose its cut and starting positions, from which r²SCAN relaxed it, with its middle held. A reconstruction may have been missed.", "The remaining notes are on the crystal's structure and ground state.", "Tm is calculated as trivalent, with its 4f electrons held in the core, so their moment and levels are left out. Its PAW file is pslibrary's, regenerated with an added f projector that was set by agreement with VASP.", "Tm's empty 4f level may really lie below the conduction band, and narrow the gap.", "The gap in r²SCAN is usually too narrow, unless a real 4f level lies inside it."], "caution": "The crystal's structure or ground state is in some doubt; see the notes after the results.", "structure": {"cell": {"a": 6.017, "b": 8.394, "c": 5.828}, "sites": [["La", "4c", 0.0487, 0.25, 0.4854], ["Tm", "4a", 0, 0, 0], ["O", "4c", 0.4485, 0.25, 0.6212], ["O", "8d", 0.196, 0.5645, 0.6944]], "relaxed_in": "r²SCAN", "starting_structure": "a calculated one from the Materials Project", "slab": {"atoms": 120, "thickness_A": 17.5, "surface_cell": {"a": 10.33, "b": 10.33, "gamma": 71.3}}}, "values": {"surface_energy_J_per_m2": 1.29, "ionisation_energy_eV": 5.66, "electron_affinity_eV": 0.64, "ionisation_energy_hse06_eV": 6.32, "electron_affinity_hse06_eV": -0.13, "gap_at_face_eV": 3.8, "filled_surface_states_above_valence_top_eV": 0.26, "empty_surface_states_below_conduction_bottom_eV": 0.96, "tensile_surface_stress_averaged_over_directions_N_per_m": 2.0, "outer_atoms_move_out_from_slab_middle_A": {"O": {"least": -0.46, "greatest": -0.27}}}, "ground_state": {"method": "r²SCAN", "program": "our DFT code", "energy_above_hull_meV_per_atom": 0, "magnetic_order_without_4f_moments": "none"}, "notes_on_the_results": {"notes": ["Relaxing forms new La–O bonds of 2.45 Å in place of severed ones, and doubles the face's cell.", "The remaining notes are on the crystal's structure and ground state.", "Learned potentials relaxed some other structures of this formula and put them higher, and DFT didn't calculate them, so one may still be lower."]}, "run_times": {"this_property": ["The learned potential PET-OMat, first guess at the structure, which DFT may not use (20 atoms): 7 s on 4 vCPUs (AMD EPYC).", "The learned potential PET-OMat, screening and relaxations of candidate slabs, 4 runs (at most 128 atoms): from 76 s (1 face) to 5.9 min (14 faces) on 16 vCPUs, summing to 11 min.", "Our DFT code, r²SCAN relaxation in a fixed cell, 5 runs (cell with vacuum): from 24 s (40 atoms, 6 k-points, 6 steps) to 2.8 min (120 atoms, 4 k-points, 7 steps) on 16 vCPUs (Intel Xeon), summing to 6.2 min.", "Our DFT code, r²SCAN relaxation in a fixed cell (80 atoms, 4 k-points, cell with vacuum, 8 steps): 5.0 min on 4 vCPUs (Intel Xeon Platinum 8488C).", "Our DFT code, r²SCAN single point, 7 runs: from 12 s (20 atoms, 48 k-points) to 2.4 min (80 atoms, 4 k-points, cell with vacuum) on 4 vCPUs, summing to 5.4 min.", "Our DFT code, r²SCAN single point, 8 runs: from 35 s (80 atoms, 4 k-points, cell with vacuum) to 3.7 min (60 atoms, 90 k-points, cell with vacuum) on 16 vCPUs (Intel Xeon), summing to 9.7 min.", "Our DFT code, r²SCAN single point with band energies, 3 runs (cell with vacuum): from 95 s (60 atoms, 12 k-points, bands at 22 k-points) to 3.4 min (120 atoms, 4 k-points, bands at 10 k-points) on 16 vCPUs (Intel Xeon), summing to 7.1 min.", "Our DFT code, r²SCAN single point with band energies, 2 runs (20 atoms, 24 k-points, bands at 1 k-point): 13 s each on 4 vCPUs (Intel Xeon).", "Our DFT code, HSE06 single point with band energies (20 atoms, 24 k-points, bands at 2 k-points): 94 s on 16 vCPUs (Intel Xeon).", "Our DFT code, HSE06 single point, 2 runs (40 atoms, 6 k-points, cell with vacuum): 9.8 to 15 min each on 16 vCPUs (Intel Xeon).", "Our DFT code, HSE06 single point (80 atoms, 4 k-points, cell with vacuum): 93 min on 32 vCPUs (Intel Xeon).", "Together these used 66 vCPU-hours.", "These runs were for 4 cuts of its faces together."]}}